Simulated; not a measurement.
{"formula": "AgMnCrCl6", "space_group": "P-31c", "property": "relaxed structure and formation energy", "method": {"name": "r²SCAN+U (U = 1.7 eV on Mn and 1 eV on Cr)", "program": "dft", "known_error": "On oxides and halides with a U in our tests, it missed measured formation enthalpies by 0.03 eV per atom and volumes by 1% on average. Its competing phases and elements may have used any of our builds. Put on one zero, their energies agreed within 0.13 meV per atom in nine of ten, but about one magnetic run in fifty ended in another state."}, "notes": ["A learned potential took the relaxation's first steps, and DFT finished it. No distortion of lower symmetry was looked for, except any that an order of spins or orbitals brings, so the crystal may be unstable against one.", "The hull is built from a list of measured and predicted phases of these elements, in the same method. Most of those were relaxed by a learned potential and then loosely by DFT, which in a few left the potential's cell as it was.", "The energies of the metals with a U, and of O₂, F₂ and Cl₂, each have a shift that is fitted to measured formation enthalpies.", "The formation energy is relative to fcc Ag, Mn's fitted energy, Cr's fitted energy and Cl₂'s fitted energy.", "Our list of phases has no other structure of this formula, so none was compared.", "In our tests on five chlorides and bromides, the gap in r²SCAN with a U was up to 1.5 eV too narrow.", "r²SCAN+U can choose the wrong magnetic order, or give one to a crystal that really has none."], "caution": "Some of these results are doubtful; see the notes after them.", "values": {"formation_energy_eV_per_atom": -1.308, "energy_above_hull_meV_per_atom": 9, "band_gap_eV": 1.72, "gap_is_direct": false, "least_direct_gap_eV": 1.82, "density_g_per_cm3": 3.49, "volume_Å3_per_atom": 22.63, "magnetic_order": "ferromagnetic", "kind_of_order_is_decided_in_this_method": false, "net_moment_μB_per_formula_unit": 8.0, "dimensions_of_bonding": 3, "is_polar": false, "nearest_neighbours_Å": {"Cr–Cl": 2.37, "Mn–Cl": 2.53, "Ag–Cl": 2.76}, "neighbours": {"Ag": "6 Cl at 2.76 Å [AgCl₆ octahedron]", "Mn": "6 Cl at 2.53 Å [MnCl₆ octahedron, angles 81 to 94°]", "Cr": "6 Cl at 2.37 Å [CrCl₆ octahedron]", "Cl": "1 Cr at 2.37 Å, 1 Mn at 2.53 Å and 1 Ag at 2.76 Å"}, "shortest_distances_of_other_pairs_Å": {"Mn–Cr": 3.64}, "lowest_mixture_of_other_formulas": [{"formula": "CrCl3", "space_group": "R-3", "share_of_atoms": 0.444, "formation_energy_eV_per_atom": -1.42, "structure_is_from": "the Materials Project"}, {"formula": "MnCl2", "space_group": "R-3m", "share_of_atoms": 0.333, "formation_energy_eV_per_atom": -1.637, "structure_is_from": "the Materials Project"}, {"formula": "AgCl", "space_group": "Fm-3m", "share_of_atoms": 0.222, "formation_energy_eV_per_atom": -0.63, "structure_is_from": "the Materials Project"}], "energy_above_that_mixture_meV_per_atom": 9}, "structure": {"cell": {"a": 6.308, "c": 11.823}, "sites": [["Ag", "2b", 0, 0, 0], ["Mn", "2c", "1/3", "2/3", 0.25], ["Cr", "2d", "2/3", "1/3", 0.25], ["Cl", "12i", 0.0202, 0.3669, 0.6343]], "relaxed_in": "r²SCAN+U (U = 1.7 eV on Mn and 1 eV on Cr)", "before_relaxation": {"source": "a calculated one from the Alexandria database", "space_group": "P-31c", "cell": {"a": 6.323, "c": 11.978}, "sites": [["Ag", "2b", 0, 0, 0], ["Mn", "2c", "1/3", "2/3", 0.25], ["Cr", "2d", "2/3", "1/3", 0.25], ["Cl", "12i", 0.019, 0.3686, 0.6359]]}}, "notes_on_the_results": {"notes": ["Through its 6 Cl, Ag shares corners with 6 Mn and 6 Cr. Through its 6 Cl, Mn shares edges with 3 Cr, and corners with 6 Ag. Through its 6 Cl, Cr shares edges with 3 Mn, and corners with 6 Ag.", "The magnetic order is undecided, since the lowest states are too close to rank with confidence.", "The gap depends on the order: in r²SCAN+U and on the same k-points, another state, with opposed spins and no net moment, has a gap that is 0.16 eV wider.", "Occupations of the d shells' natural orbitals, out of 1 for each spin, with U = 1 eV on Cr and 1.7 eV on Mn: Mn, majority 1.00 × 3, 0.99 × 2 and minority 0.09 × 2, 0.02 × 3; Cr, majority 0.98 × 3, 0.38 × 2 and minority 0.25 × 2, 0.08 × 3.", "The band gap is indirect, from Γ to a point near k = (0.4, −0.18, 0.32). Both edges of the gap belong to the majority spin. The least direct gap within one spin lies at a point near k = (0.49, −0.23, 0.42). Here k is in the reciprocal axes of the conventional cell."]}, "run_times": {"relaxation_and_ground_state": ["The learned potential PET-OMat, first guess at the structure, which DFT may not use (18 atoms): 7 s on 4 vCPUs (Intel Xeon).", "r²SCAN+U single point, 7 runs (18 atoms, 32 k-points, spin-polarised): from 18 s to 26 s (both of those: light settings) on 4 vCPUs (Intel Xeon), summing to 2.7 min.", "r²SCAN+U single point, 14 runs (spin-polarised): from 6 s (36 atoms, 16 k-points, light settings) to 2.5 min (72 atoms, 48 k-points) on 16 vCPUs, summing to 9.2 min.", "r²SCAN+U relaxation (18 atoms, 32 k-points, spin-polarised, 5 steps): 13 s on 16 vCPUs (Intel Xeon).", "r²SCAN+U single point with band energies, 4 runs (18 atoms, 192 k-points, spin-polarised): from 13 s (bands at 36 k-points) to 58 s (bands at 42 k-points) on 16 vCPUs, summing to 2.7 min.", "Together these used 3.4 vCPU-hours."]}}